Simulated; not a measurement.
{"formula": "SrSiTeO6", "space_group": "P312", "property": "Raman spectrum", "method": {"name": "harmonic modes at Γ, from force constants, Born charges and Raman tensors by perturbation theory in r²SCAN, with Placzek's formula for a powder's areas at 532 nm and 300 K, off resonance", "program": "The DFT code, with our own scripts for the modes, their symmetries and their areas", "known_error": "In our tests on 40 insulators, half of 110 measured Raman lines were met within 1.4%, and nine in ten within 7%; the line of largest area was the one that is measured strongest in 8 of 10 crystals (whose spectra we took from memory), and no efficiency was set against a measured one."}, "notes": ["Strongest means of largest area. Widths aren't calculated, and a narrow line may stand taller.", "Only a few kinds of bond are examined in naming a mode's motion, so it may also stretch others.", "The values leave out spin–orbit coupling.", "The remaining notes are on the crystal's structure and ground state.", "The gap in r²SCAN is typically 20 to 30% too narrow, by our tests."], "values": {"lines_allowed_by_symmetry": 11, "strongest_line_cm-1": 745, "strongest_line_percent_of_area": 65, "strongest_line_efficiency_1e-9_per_cm_per_sr": 290, "total_efficiency_1e-9_per_cm_per_sr": 450, "lines": [{"frequency_cm-1": 128, "symmetry": "E", "area_percent_of_strongest": "<1", "kinetic_energy_and_motion": "Sr 73%"}, {"frequency_cm-1": 258, "symmetry": "E", "area_percent_of_strongest": 5, "kinetic_energy_and_motion": "O 99%"}, {"frequency_cm-1": 350, "symmetry": "E", "area_percent_of_strongest": 1, "kinetic_energy_and_motion": "O 80%, Te 20%"}, {"frequency_cm-1": 357, "symmetry": "A1", "area_percent_of_strongest": 2, "kinetic_energy_and_motion": "O 100%"}, {"frequency_cm-1": 465, "symmetry": "E", "area_percent_of_strongest": 1, "kinetic_energy_and_motion": "O 85%"}, {"frequency_cm-1": 509, "symmetry": "E", "area_percent_of_strongest": 6, "kinetic_energy_and_motion": "O 48%, Si 40%"}, {"frequency_cm-1": 569, "symmetry": "E", "area_percent_of_strongest": 3, "kinetic_energy_and_motion": "O 62%, Si 37%; stretches Si–O"}, {"frequency_cm-1": 634, "symmetry": "E", "area_percent_of_strongest": 4, "kinetic_energy_and_motion": "O 91%; stretches Te–O"}, {"frequency_cm-1": 696, "symmetry": "A1", "area_percent_of_strongest": 28, "kinetic_energy_and_motion": "O 100%; stretches Si–O"}, {"frequency_cm-1": 745, "symmetry": "A1", "area_percent_of_strongest": 100, "kinetic_energy_and_motion": "O 100%; stretches Te–O"}, {"frequency_cm-1": 754, "symmetry": "E", "area_percent_of_strongest": 3, "kinetic_energy_and_motion": "O 96%; stretches Te–O"}], "optical_modes_by_where_symmetry_allows_them": {"Raman": "3A1", "infrared": "5A2", "Raman and infrared": "8E"}, "mean_electronic_permittivity": 3.14}, "structure": {"cell": {"a": 4.952, "c": 5.44}, "sites": [["Sr", "1a", 0, 0, 0], ["Si", "1d", "1/3", "2/3", 0.5], ["Te", "1f", "2/3", "1/3", 0.5], ["O", "6l", 0.0187, 0.3912, 0.6915]], "relaxed_in": "r²SCAN", "starting_structure": "a calculated one, made by putting other elements into a structure from the Materials Project or the Crystallography Open Database and relaxing it with the learned potential PET-OMat"}, "ground_state": {"method": "r²SCAN", "program": "dft", "energy_above_hull_meV_per_atom": 9, "magnetic_order": "none"}, "notes_on_the_results": {"notes": ["In the vibration at 745 cm⁻¹, with the largest move of an atom taken as 0.1 Å, the first-order changes of length include +0.03 Å for Si–O (1.80 Å long), +0.09 Å for Te–O (1.93 Å long) and −0.08 Å for Sr–O (2.53 Å long).", "Polar modes are given at their transverse frequencies, with only the Raman area that is scattered within about 15 cm⁻¹ of those. Their longitudinal and oblique waves scatter at other frequencies, up to 822 cm⁻¹, and are left out of the lines, the total and the shares.", "A separate calculation of its harmonic spectrum, by frozen waves, found no imaginary mode at its own wavevectors."]}, "run_times": {"this_property": ["r²SCAN DFPT Γ-point phonons, permittivity and Born charges with their ground state (9 atoms, 81 k-points, further k-points of its own for the field's response): 55 s on 4 vCPUs (Intel Xeon Platinum 8488C).", "r²SCAN DFPT Raman tensors and χ⁽²⁾ with their ground state (9 atoms, 48 k-points, 4×4×4 k-mesh for the density and further k-points of its own for the field's response): 24 s on 16 vCPUs (Intel Xeon 6975P-C).", "Together these used 10 vCPU-minutes."]}}